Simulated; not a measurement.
{"series": "on α-cristobalite SiO₂(101) with 4.9 single silanols per nm²: first a precursor of Al binds at O–H and loses Me as CH₄; and in this step the radical OH takes a hydrogen from the grafted group's Me", "what_changes": "the rest of the precursor", "about": "These values are gathered from the members' own records, and the series may have further members that aren't given here. A pair of members is compared in the methods that have both. The methods disagree on it if two put it in opposite orders, each by more than any stated margin, and it's otherwise too close to tell if one is within that margin. Signs are counted likewise. A percentage is null where the mean size is within the margin. Agreement between methods doesn't show that they're right.", "quantities": [{"quantity": "the largest rise on the whole way from the reactants to the products, any desorption included, in eV", "methods_and_checks": ["Plane-wave PAW DFT on slabs in VASP 6.6.1, with no zero-point terms. A learned potential proposed the structures, r²SCAN+rVV10 converged them, and any other method is a single point on those. This sort of step hasn't been checked against measurements. Where 17 of our saddles' energies from the gas were set against experiments, mostly for small molecules on silicon and metals, r²SCAN+rVV10 was off by 0.38 eV on average (70% of their mean size), and too low in 16. On the same structures the error was 0.30 eV (55%) in rev-vdW-DF2, 0.28 eV (51%) in RPBE. These checks, and any counts of repeated searches, are from calculations in our DFT code, another code. On our DFT code's structures for 81 cases, VASP's barriers and energies differed from that code's by a mean 0.016 eV in r²SCAN+rVV10 (1.4% of their mean size), by 0.009 eV or less in HSE06-D3(BJ) and RPBE (under 1%), and by 0.031 eV in rev-vdW-DF2 (3%). In the 38 quickest of 64 cases that were repeated whole, r²SCAN+rVV10's values differed by a median 0.013 eV (1%). But three of those searches ended with another path or site, and had values up to fourfold, or 1.5 eV, apart. RPBE has no dispersion term, so can put a state that dispersion binds, as it does a large adsorbed molecule, far too high. The methods' agreement is therefore also counted without it."], "members": [{"member": "AlMe₂(OiPr) monomer", "note": "No saddle was found. Its radical was aimed by rule, with no wider search.", "r²SCAN+rVV10": 0.97, "HSE06-D3(BJ)": 0.92, "rev-vdW-DF2": 0.9, "RPBE": 0.47}, {"member": "AlMe₂Cl monomer", "note": "No saddle was found. Its radical was aimed by rule, with no wider search.", "r²SCAN+rVV10": 0.44, "HSE06-D3(BJ)": 0.37, "rev-vdW-DF2": 0.36, "RPBE": 0.07}, {"member": "AlMe₃ monomer", "note": "No saddle was found. Its radical was aimed by rule, with no wider search.", "r²SCAN+rVV10": 0.21, "HSE06-D3(BJ)": 0.17, "rev-vdW-DF2": 0.17, "RPBE": 0.01}], "agreement": {"margin": 0.03, "all methods but RPBE": {"on_each_member's_sign": {"agree": 3, "disagree": 0}, "on_each_pair's_order": {"agree": 3, "disagree": 0}}, "all methods": {"on_each_member's_sign": {"agree": 2, "disagree": 0, "too_close_to_tell": 1}, "on_each_pair's_order": {"agree": 3, "disagree": 0}}, "HSE06-D3(BJ) against r²SCAN+rVV10": {"on_each_member's_sign": {"agree": 3, "disagree": 0}, "on_each_pair's_order": {"agree": 3, "disagree": 0}, "mean_difference": -0.0533, "mean_absolute_difference_as_percent_of_the_mean_size": 9.9, "mean_absolute_difference_in_changes_between_members_as_percent_of_their_mean_size": 3.9}, "rev-vdW-DF2 against r²SCAN+rVV10": {"on_each_member's_sign": {"agree": 3, "disagree": 0}, "on_each_pair's_order": {"agree": 3, "disagree": 0}, "mean_difference": -0.0633, "mean_absolute_difference_as_percent_of_the_mean_size": 11.7, "mean_absolute_difference_in_changes_between_members_as_percent_of_their_mean_size": 5.3}, "RPBE against r²SCAN+rVV10": {"on_each_member's_sign": {"agree": 2, "disagree": 0, "too_close_to_tell": 1}, "on_each_pair's_order": {"agree": 3, "disagree": 0}, "mean_difference": -0.357, "mean_absolute_difference_as_percent_of_the_mean_size": 66.0, "mean_absolute_difference_in_changes_between_members_as_percent_of_their_mean_size": 39.5}}}, {"quantity": "the reaction energy, in eV", "methods_and_checks": ["Plane-wave PAW DFT on slabs in VASP 6.6.1, with no zero-point terms. A learned potential proposed the structures, r²SCAN+rVV10 converged them, and any other method is a single point on those. This sort of step hasn't been checked against measurements. Where 17 of our saddles' energies from the gas were set against experiments, mostly for small molecules on silicon and metals, r²SCAN+rVV10 was off by 0.38 eV on average (70% of their mean size), and too low in 16. On the same structures the error was 0.30 eV (55%) in rev-vdW-DF2, 0.28 eV (51%) in RPBE. These checks, and any counts of repeated searches, are from calculations in our DFT code, another code. On our DFT code's structures for 81 cases, VASP's barriers and energies differed from that code's by a mean 0.016 eV in r²SCAN+rVV10 (1.4% of their mean size), by 0.009 eV or less in HSE06-D3(BJ) and RPBE (under 1%), and by 0.031 eV in rev-vdW-DF2 (3%). In the 38 quickest of 64 cases that were repeated whole, r²SCAN+rVV10's values differed by a median 0.013 eV (1%). But three of those searches ended with another path or site, and had values up to fourfold, or 1.5 eV, apart. RPBE has no dispersion term, so can put a state that dispersion binds, as it does a large adsorbed molecule, far too high. The methods' agreement is therefore also counted without it."], "members": [{"member": "AlMe₂(OiPr) monomer", "note": "Its radical was aimed by rule, with no wider search.", "r²SCAN+rVV10": -0.8, "HSE06-D3(BJ)": -0.76, "rev-vdW-DF2": -0.84, "RPBE": -0.82}, {"member": "AlMe₂Cl monomer", "note": "Its radical was aimed by rule, with no wider search.", "r²SCAN+rVV10": -0.8, "HSE06-D3(BJ)": -0.74, "rev-vdW-DF2": -0.86, "RPBE": -0.81}, {"member": "AlMe₃ monomer", "note": "Its radical was aimed by rule, with no wider search.", "r²SCAN+rVV10": -0.89, "HSE06-D3(BJ)": -0.84, "rev-vdW-DF2": -0.97, "RPBE": -0.91}], "agreement": {"margin": 0.03, "all methods but RPBE": {"on_each_member's_sign": {"agree": 3, "disagree": 0}, "on_each_pair's_order": {"agree": 2, "disagree": 0, "too_close_to_tell": 1}}, "all methods": {"on_each_member's_sign": {"agree": 3, "disagree": 0}, "on_each_pair's_order": {"agree": 2, "disagree": 0, "too_close_to_tell": 1}}, "HSE06-D3(BJ) against r²SCAN+rVV10": {"on_each_member's_sign": {"agree": 3, "disagree": 0}, "on_each_pair's_order": {"agree": 2, "disagree": 0, "too_close_to_tell": 1}, "mean_difference": 0.05, "mean_absolute_difference_as_percent_of_the_mean_size": 6.0, "mean_absolute_difference_in_changes_between_members_as_percent_of_their_mean_size": 22.2}, "rev-vdW-DF2 against r²SCAN+rVV10": {"on_each_member's_sign": {"agree": 3, "disagree": 0}, "on_each_pair's_order": {"agree": 2, "disagree": 0, "too_close_to_tell": 1}, "mean_difference": -0.06, "mean_absolute_difference_as_percent_of_the_mean_size": 7.2, "mean_absolute_difference_in_changes_between_members_as_percent_of_their_mean_size": 44.4}, "RPBE against r²SCAN+rVV10": {"on_each_member's_sign": {"agree": 3, "disagree": 0}, "on_each_pair's_order": {"agree": 2, "disagree": 0, "too_close_to_tell": 1}, "mean_difference": -0.0167, "mean_absolute_difference_as_percent_of_the_mean_size": 2.0, "mean_absolute_difference_in_changes_between_members_as_percent_of_their_mean_size": 11.1}}}]}